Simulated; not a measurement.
{"formula": "Cs2HgZnF6", "space_group": "Fm-3m", "property": "refractive index and optical absorption", "method": {"name": "r²SCAN by independent particles, moved to HSE06's gap, without excitons, local fields, phonons or spin–orbit coupling", "program": "dft", "known_error": "In our tests on 54 crystals with direct gaps over 1.2 eV, it missed the refractive index measured below the gap by 3% on average, while Abbe numbers were about a quarter too high, and absorption near the edge was often only half the measured."}, "notes": ["If p, d or f levels of Hg form a band edge, spin–orbit coupling mixes them, which can brighten a weak or forbidden transition, though not one that parity forbids.", "The onsets share the error of HSE06's gap. In our tests on 31 oxides and halides of Zn, Cd, Ga, In, Ge, Sn or Sb, HSE06's gap was nearly always narrower than the measured one, by 0.55 eV on average.", "The remaining notes are on the crystal's structure and ground state.", "The gap of a halide in r²SCAN is typically 25 to 35% too narrow, by our tests."], "structure": {"cell": {"a": 8.771}, "sites": [["Cs", "8c", 0.25, 0.25, 0.25], ["Hg", "4a", 0, 0, 0], ["Zn", "4b", 0.5, 0.5, 0.5], ["F", "24e", 0.2659, 0, 0]], "relaxed_in": "r²SCAN", "starting_structure": "a calculated one from the Alexandria database"}, "values": {"refractive_index_at_long_wavelengths": 1.64, "electronic_permittivity": 2.7, "refractive_index_at_589_nm": 1.66, "abbe_number": 45, "onset_of_direct_absorption_at_1_per_μm_eV": 4.98, "onset_above_band_gap_eV": 1.22, "onset_of_direct_absorption_at_10_per_μm_eV": 5.53, "direct_absorption_at_589_nm_per_μm": 0, "efficiency_of_an_ideal_solar_cell_0.5_μm_thick_by_direct_absorption_percent": 0.0}, "ground_state": {"method": "r²SCAN", "program": "dft", "energy_above_hull_meV_per_atom": 0, "magnetic_order": "none"}, "notes_on_the_results": {"notes": ["Every transition is moved up by 1.44 eV, which makes the least direct gap 3.76 eV, as in HSE06. That is also its band gap.", "The transition across r²SCAN's least direct gap, at Γ, is forbidden or nearly so: its Kane energy 2|p|²/m is under 0.01 eV. The first transition at that point whose mean Kane energy is 1 eV or more lies 1.55 eV higher.", "Direct absorption that is under 1 per μm, but can still matter in a thick piece, begins at the least direct gap of 3.76 eV.", "Up to 11 eV, the mean ε₂, smoothed by 0.1 eV, has peaks of 2.8 at 6.1 eV, 1.4 at 9.5 eV and 1.5 at 10.4 eV."]}, "run_times": {"this_property": ["HSE06 single point (10 atoms, 4×4×4 k-mesh): 9 s on 16 vCPUs (AMD EPYC).", "r²SCAN single point with independent-particle optics (10 atoms, 5×5×5 k-mesh, 81 bands, k·p interpolation between the k-points): 20 s on 4 vCPUs (AMD EPYC).", "r²SCAN single point with independent-particle optics (10 atoms, 5×5×5 k-mesh, 1 k-point for the optics, 16 empty bands): 8 s on 4 vCPUs (AMD EPYC).", "Together these used 4.3 vCPU-minutes."]}}